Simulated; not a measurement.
{"formula": "GdBi2O4F", "space_group": "P4/mmm", "property": "orbital make-up of the electronic states", "method": {"name": "r²SCAN, with Löwdin's projections of the states", "program": "our DFT code", "known_error": "In our tests on 61 crystals, our DFT code and VASP agreed within 0.05 eV on a centre and 1 point on a share nine times in ten, but another choice of orbitals often changes a share by 10 to 60% of itself, and typically moves a centre by 0.1 eV, or by 0.3 for an early metal's d and 0.7 for a metal's p."}, "notes": ["Our DFT code projects the states on free atoms' orbitals, made orthogonal by Löwdin's method, and our own script averages over energy, so counts and shares are approximate.", "A shell's centre is the mean energy of the middle 80% of its filled states, over all its element's atoms, and its marks are the means around their 10% and 90% points. Its count includes its share of the bonds, so a formally empty shell has one too.", "What a shell has below the lowest energy that is counted, as in the 2s bands of N, O and F, is left out, so its count can be short.", "r²SCAN puts Gd's filled 4f states about 3 eV too high, and its empty ones too low.", "Energies are from the valence-band top, and states are counted down to −12 eV, or −17 for Bi 6s. A shell may have gaps between its marks, so its centre is a mean and needn't be a level. Weight in a distant band can pull a mark far out, and the centre too.", "The shares of the highest filled and the lowest empty state are means over any states that are degenerate with them. Those within 0.3 eV can differ, since a flatter band nearby can outweigh that state.", "The rest of the states lies in shells that aren't named, such as most elements' outer s, or in no orbital, as between the atoms. Most metals' empty p shells aren't projected on, so their neighbours' counts and shares take in part of that weight.", "The d shell of Gd is wide enough to take in part of the neighbours' states, so its weight in the filled states can be too high.", "These states are calculated without spin–orbit coupling, which would split Bi 6p and Gd 4f.", "The remaining notes are on the crystal's structure and ground state.", "The gap in r²SCAN is typically 20 to 30% too narrow, by our tests.", "With spin–orbit coupling a gap in r²SCAN is usually too narrow, so it needn't be nearer the real one than the gap without.", "r²SCAN can choose the wrong magnetic order, or give one to a crystal that really has none."], "structure": {"cell": {"a": 3.827, "c": 8.59}, "sites": [["Gd", "1a", 0, 0, 0], ["Bi", "2h", 0.5, 0.5, 0.2962], ["O", "4i", 0, 0.5, 0.1662], ["F", "1b", 0, 0, 0.5]], "relaxed_in": "r²SCAN", "starting_structure": "a calculated one from the Open Quantum Materials Database"}, "values": {"filled_shells": {"Gd 5d": {"electrons_per_atom": 1.1, "centre_eV": -2.99, "lower_mark_eV": -4.8, "upper_mark_eV": -1.1}, "Gd 4f": {"electrons_per_atom": 7.1, "centre_eV": -2.22, "lower_mark_eV": -2.6, "upper_mark_eV": -1.5}, "Bi 6s": {"electrons_per_atom": 1.7, "centre_eV": -8.29, "lower_mark_eV": -10.1, "upper_mark_eV": -1.4}, "Bi 6p": {"electrons_per_atom": 1.4, "centre_eV": -3.42, "lower_mark_eV": -4.8, "upper_mark_eV": -1.2}, "O 2p": {"electrons_per_atom": 4.9, "centre_eV": -2.35, "lower_mark_eV": -4.9, "upper_mark_eV": -0.7}, "F 2p": {"electrons_per_atom": 5.7, "centre_eV": -1.84, "lower_mark_eV": -2.7, "upper_mark_eV": -1.4}}, "shares_within_0.3_eV_of_the_valence_band_top_percent": {"O 2p": 76, "Bi 6s": 10, "Gd 4f": 7, "Bi 6p": 5, "Gd 5d": 1, "F 2p": 1, "the rest": 2}, "shares_within_0.3_eV_of_the_conduction_band_bottom_percent": {"Bi 6p": 67, "Bi 6s": 8, "Gd 5d": 5, "O 2p": 4, "F 2p": 1, "the rest": 15}, "shares_of_the_highest_filled_state_percent": {"O 2p": 86, "Gd 4f": 13, "the rest": 1}, "shares_of_the_lowest_empty_state_percent": {"Bi 6p": 70, "Bi 6s": 8, "Gd 5d": 5, "the rest": 16}}, "ground_state": {"method": "r²SCAN", "program": "our DFT code", "energy_above_hull_meV_per_atom": 40, "magnetic_order": "antiferromagnetic"}, "run_times": {"this_property": ["Our DFT code, r²SCAN single point with density of states (16 atoms, 5×5×5 k-mesh, 11×11×11 k-mesh for the density of states, spin-polarised): 18 s on 16 vCPUs (AMD EPYC)."]}}